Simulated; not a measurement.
{"formula": "CaBi6V4O20", "space_group": "P-1", "property": "point defect", "of": {"defect": "Ca on Bi's site", "site": ["Bi", "2i", 0.4205, 0.7896, 0.0699]}, "method": {"name": "HSE06 supercell at one k-point, with the atoms held where r²SCAN left them after a search in PBEsol, and corrected for its size", "program": "VASP 6.6.1, with our DFT code for the band gap and the permittivities, and pydefect 0.10.1 for the correction"}, "notes": ["This Ca has no valence electron left to give once the defect's charge is −1, so at +1 the further holes are on the host's atoms. Only the nearest neighbours are listed, so longer bonds may be left out.", "In such a compound of Bi and V, HSE06's gap may be too wide as well as too narrow, and the levels' depths err with it.", "The remaining notes are on the crystal's structure and ground state.", "With spin–orbit coupling a gap in r²SCAN is usually too narrow, so it needn't be nearer the real one than the gap without."], "caution": "The crystal's structure or ground state is in some doubt; see the notes after the results.", "values": {"host_band_gap_eV": 3.98, "stable_charges": [1, -1], "transition_levels": [{"charges": "+1/-1", "above_valence_band_eV": 0.37, "below_conduction_band_eV": 3.61}]}, "structure": {"cell": {"a": 7.069, "b": 7.882, "c": 9.441, "alpha": 106.35, "beta": 94.35, "gamma": 112.91}, "sites": [["Ca", "1a", 0, 0, 0], ["Bi", "2i", 0.1975, 0.7113, 0.6714], ["Bi", "2i", 0.3491, 0.1334, 0.5214], ["Bi", "2i", 0.4205, 0.7896, 0.0699], ["V", "2i", 0.0553, 0.2704, 0.7635], ["V", "2i", 0.3363, 0.3845, 0.2543], ["O", "2i", 0.0611, 0.8052, 0.4214], ["O", "2i", 0.0961, 0.2243, 0.2652], ["O", "2i", 0.1181, 0.8355, 0.1341], ["O", "2i", 0.1653, 0.5232, 0.8351], ["O", "2i", 0.2462, 0.1882, 0.7595], ["O", "2i", 0.3366, 0.9094, 0.8939], ["O", "2i", 0.3449, 0.2925, 0.0697], ["O", "2i", 0.3565, 0.6188, 0.3082], ["O", "2i", 0.4488, 0.9651, 0.6286], ["O", "2i", 0.4675, 0.6226, 0.6332]], "relaxed_in": "r²SCAN", "starting_structure": "a calculated one from the Materials Cloud three-dimensional crystals database, as copied in the data set Massive Atomic Diversity"}, "ground_state": {"method": "r²SCAN", "program": "our DFT code", "energy_above_hull_meV_per_atom": 0, "magnetic_order": "none"}, "notes_on_the_results": {"notes": ["Charges from +1 to −1 were calculated, in a supercell of 93 atoms whose images lie 10.5 Å apart. There, at one mean-value k-point, away from Γ, VASP relaxed eleven defect structures with PBEsol, and then, with r²SCAN, the best at each charge that the defect held. A relaxation stops, often at its first step in the second functional, once it is predicted to gain under 4 meV more in the first or 8 meV in the second, and that gain is counted. One that runs out of steps may have up to 50 meV left. The size correction (after Kumagai and Oba) uses a static permittivity of 23 to 79 by axis. Of three sites it is on the one that is lowest at a charge of −1, by 0.10 and 0.15 eV in PBEsol. Its other charges were started only there, and on another site its levels may differ.", "VASP then ran HSE06 on three of the defect's structures and on the perfect cell, with the atoms held. Those are the states that were stable in r²SCAN or might become so, and the hybrid hasn't tested any other charge. The valence-band top is the perfect cell's highest level, moved by r²SCAN's step from its k-point to the true top, and the gap of 4.0 eV is HSE06's by our DFT code. These values leave out spin–orbit coupling, which narrows the ground state's gap by 0.16 eV.", "As the Fermi level rises through the gap, the defect's charge goes from +1 to −1. (+1/−1) lies 0.37 eV above the valence-band top and 3.61 eV below the conduction-band bottom. It takes more than one electron at once (negative U), and there the charge 0 lies 0.35 eV higher by a hydrogen-like estimate.", "Counting from the valence-band top, the study from r²SCAN's energies, in the same gap, has (+1/−1) at 0.32 eV.", "At a charge of −1, it has 8 O at 2.37 to 2.71 Å, where Bi had 7 O at 2.23 to 2.79 Å. At a charge of +1, it has 8 O at 2.39 to 2.66 Å, where Bi had 7 O at 2.23 to 2.79 Å, and lies 0.5 Å off the site, and two O have formed a bond of 1.50 Å.", "The remaining notes are on the crystal's structure and ground state.", "The ground state's band edges weren't searched for again with spin–orbit coupling, so its gap with that may be too wide.", "Without spin–orbit coupling, a wide gap in r²SCAN of an oxide of Bi is typically within about 10% of the measured edge of absorption."], "on_the_method": {"known_error": "This sort of defect wasn't checked systematically, but donors' levels deeper than 0.1 eV were 0.3 eV from measured ones on average, and anion vacancies' 0.5 eV."}}, "run_times": {"this_property": ["Our DFT code, r²SCAN single point (31 atoms, 24 k-points): 11 s on 16 vCPUs (AMD EPYC).", "Our DFT code, HSE06 single point with band energies (31 atoms, 18 k-points, bands at 4 k-points): 3.7 min on 16 vCPUs (AMD EPYC).", "Our DFT code, r²SCAN single point with band energies (31 atoms, 48 k-points, bands at 4 k-points): 14 s on 16 vCPUs (AMD EPYC).", "Our DFT code, r²SCAN DFPT Γ-point phonons, permittivity and Born charges with their ground state (31 atoms, 24 k-points, further k-points of its own for the field's response): 2.0 min on 16 vCPUs (AMD EPYC).", "Our DFT code, r²SCAN DFPT Γ-point phonons with their ground state (31 atoms, 100 k-points): 6.3 min on 16 vCPUs (AMD EPYC).", "pydefect, finite-size charge corrections, 21 runs: 2 to 4 s each on 4 vCPUs, summing to 58 s.", "Its runs, timed or not, include those on the perfect crystal, and the semilocal search for the defect's structures."]}}